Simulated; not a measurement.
{"formula": "BaTeS3", "space_group": "Pnma", "property": "surface energy and band edges", "of": {"face": "(1 0 0)", "termination": "Te, with 3 S at 1.11 Å beneath it as cut"}, "method": {"name": "r²SCAN+rVV10 on a slab, with HSE06 for the band edges that are marked so", "program": "dft", "known_error": "In our tests on ten faces, ionisation energies were on average 0.4 eV off in HSE06 and 0.8 in r²SCAN, and up to 1.1 and 1.7 too low (MgO), and seven faces' affinities 0.3 and 0.4 eV off on average, and up to 0.9 and 1.2; the surface energy is untested."}, "notes": ["The cut isn't flat, but goes round some atoms.", "The cut breaks 7.9 Ba–S (3.27 to 3.28 Å) bonds per nm², for the two new faces together.", "The slab is bare and stoichiometric. A learned potential (PET-OMat) chose its cut and starting positions, from which r²SCAN+rVV10 relaxed it, with its middle held. A reconstruction may have been missed.", "The values leave out spin–orbit coupling.", "The remaining notes are on the crystal's structure and ground state.", "The gap in r²SCAN+rVV10 is typically 20 to 30% too narrow, by our tests."], "values": {"surface_energy_J_per_m2": 0.39, "ionisation_energy_eV": 4.95, "electron_affinity_eV": 2.83, "ionisation_energy_hse06_eV": 5.28, "electron_affinity_hse06_eV": 2.6, "gap_at_face_eV": 2.12, "tensile_surface_stress_averaged_over_directions_N_per_m": 0.3, "outer_atoms_move_out_from_slab_middle_A": {"Te": -0.07}}, "structure": {"cell": {"a": 7.435, "b": 6.912, "c": 10.981}, "sites": [["Ba", "4c", 0.245, 0.25, 0.0869], ["Te", "4c", 0.4767, 0.25, 0.7552], ["S", "4c", 0.1309, 0.25, 0.5556], ["S", "8d", 0.1232, 0.514, 0.8416]], "relaxed_in": "r²SCAN+rVV10", "starting_structure": "a calculated one from the Materials Project", "slab": {"atoms": 60, "thickness_A": 22.3, "surface_cell": {"a": 6.91, "b": 10.98, "gamma": 90.0}}}, "ground_state": {"method": "r²SCAN+rVV10", "program": "dft", "energy_above_hull_meV_per_atom": 0, "magnetic_order": "none"}, "run_times": {"this_property": ["The learned potential PET-OMat, first guess at the structure, which DFT may not use (20 atoms): 8 s on 4 vCPUs (Intel Xeon).", "The learned potential PET-OMat, screening and relaxations of candidate slabs, 3 runs (at most 128 atoms): from 36 s (1 face) to 6.5 min (15 faces) on 16 vCPUs, summing to 8.8 min.", "r²SCAN+rVV10 relaxation in a fixed cell, 8 runs (cell with vacuum): from 15 s (20 atoms, 9 k-points, 6 steps) to 52 s (60 atoms, 6 k-points, 5 steps) on 16 vCPUs (AMD EPYC), summing to 4.3 min.", "r²SCAN+rVV10 single point, 8 runs (cell with vacuum): from 13 s (40 atoms, 4 k-points) to 31 s (60 atoms, 6 k-points) on 16 vCPUs (AMD EPYC), summing to 2.7 min.", "r²SCAN+rVV10 single point, 7 runs: from 14 s (20 atoms, 4 k-points, cell with vacuum) to 27 s (40 atoms, 2 k-points, cell with vacuum) on 4 vCPUs (AMD EPYC), summing to 2.4 min.", "r²SCAN+rVV10 single point with band energies, 4 runs (cell with vacuum): from 34 s (40 atoms, 9 k-points, bands at 16 k-points) to 80 s (60 atoms, 6 k-points, bands at 14 k-points) on 16 vCPUs (AMD EPYC), summing to 4.2 min.", "r²SCAN+rVV10 single point with band energies, 2 runs (20 atoms, bands at 1 k-point): 14 s (18 k-points) and 15 s (24 k-points) on 4 vCPUs (AMD EPYC).", "HSE06 single point with band energies (20 atoms, 24 k-points, bands at 3 k-points): 21 s on 32 vCPUs (AMD EPYC).", "HSE06 single point, 4 runs (cell with vacuum): from 22 s (20 atoms, 4 k-points) to 73 s (40 atoms, 4 k-points) on 16 vCPUs (AMD EPYC), summing to 3.1 min.", "Together these used 6.5 vCPU-hours.", "These runs were for 4 cuts of its faces together."]}}